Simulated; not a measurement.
{"formula": "Zn2TaMoO6", "space_group": "P2_1/m", "property": "altermagnetism and spin splitting", "method": {"name": "r²SCAN+U (U = 2.7 eV on Mo)", "program": "dft", "known_error": "Its classing of a given order agreed with a second analysis for all 137 antiferromagnets in our tests, so it is as sure as the calculated order and structure."}, "notes": ["The values leave out spin–orbit coupling.", "The remaining notes are on the crystal's structure and ground state.", "The gap in r²SCAN+U may be too narrow, but a U on Mo or W can also open a gap in a crystal that is really a metal.", "r²SCAN+U can choose the wrong magnetic order, or give one to a crystal that really has none."], "values": {"is_altermagnet": false, "largest_spin_moment_within_a_sphere_μB": 1.73, "best_other_order_less_best_altermagnet_meV_per_magnetic_atom": -2.1}, "structure": {"cell": {"a": 5.316, "b": 7.727, "c": 5.324, "beta": 91.67}, "sites": [["Zn", "2e", 0.0327, 0.25, 0.5042], ["Zn", "2e", 0.5189, 0.25, 0.9796], ["Ta", "2a", 0, 0, 0], ["Mo", "2d", 0.5, 0, 0.5], ["O", "2e", 0.3969, 0.25, 0.623], ["O", "2e", 0.9207, 0.25, 0.8768], ["O", "4f", 0.1619, 0.5666, 0.6851], ["O", "4f", 0.3217, 0.0686, 0.1531]], "relaxed_in": "r²SCAN+U (U = 2.7 eV on Mo)", "starting_structure": "a calculated one from the Alexandria database"}, "ground_state": {"method": "r²SCAN+U", "program": "dft", "energy_above_hull_meV_per_atom": 84, "magnetic_order": "antiferromagnetic"}, "notes_on_the_results": {"notes": ["In the calculated order, spins are opposed in all of the Mo–Mo pairs at 3.86 Å and in half at 5.32 Å. The real crystal's pattern can be another.", "It isn't an altermagnet, since a translation takes one spin's atoms to the other's, which makes the two spins' bands the same at every k-point. Of the orders that were searched, the best altermagnet lies 2.1 meV per Mo higher. That compares the best order of each sort on the structure and k-points of the search's rougher runs, and so leaves out what each gains by relaxing."]}}